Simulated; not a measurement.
{"formula": "BaNi2As2", "space_group": "I4/mmm", "property": "surface energy and work function", "of": {"face": "(0 0 1)", "termination": "half a plane of Ba, with As at 1.87 Å beneath it as cut"}, "method": {"name": "r²SCAN on a slab", "program": "dft", "known_error": "In our r²SCAN tests, work functions were 0.2 eV too low on average and up to 0.7 (37 faces of 16 crystals), and five elements' mean surface energies within 21% of measurement; compounds' are untested."}, "notes": ["Those differ slightly, which adds to the error of any difference between the runs, and can by itself fail a check.", "The surface stress is rough: in our test on one face of a metal, it went from 0.8 to 1.9 N/m with the mesh and the thickness.", "The cut leaves half of one plane on each side, and a face that ends in a whole plane can have very different values.", "The cut breaks 23.8 Ba–As (3.45 Å) bonds per nm², for the two new faces together.", "The slab is bare and stoichiometric. A learned potential (PET-OMat) chose its cut and starting positions, from which r²SCAN relaxed it. A reconstruction may have been missed, and no other thickness was tried."], "caution": "Some of these results are doubtful; see the notes after them.", "values": {"surface_energy_J_per_m2": 0.73, "work_function_eV": 1.18, "tensile_surface_stress_averaged_over_directions_N_per_m": 0.9, "outer_atoms_move_out_from_slab_middle_A": {"Ba": -0.41}}, "structure": {"cell": {"a": 4.098, "c": 11.97}, "sites": [["Ba", "2a", 0, 0, 0], ["Ni", "4d", 0, 0.5, 0.25], ["As", "4e", 0, 0, 0.3438]], "relaxed_in": "r²SCAN", "starting_structure": "a calculated one from the Materials Project", "slab": {"atoms": 30, "thickness_A": 18.0, "surface_cell": {"a": 5.8, "b": 5.8, "gamma": 90.0}}}, "ground_state": {"method": "r²SCAN", "program": "dft", "energy_above_hull_meV_per_atom": 0, "magnetic_order": "none"}, "notes_on_the_results": {"notes": ["A work function as low as this is doubtful, and the real one is probably higher."]}, "run_times": {"this_property": ["The learned potential PET-OMat, first guess at the structure, which DFT may not use (5 atoms): 8 s on 4 vCPUs (AMD EPYC).", "The learned potential PET-OMat, screening and relaxations of candidate slabs, 3 runs (at most 112 atoms): from 67 s (1 face) to 2.9 min (12 faces) on 16 vCPUs, summing to 5.3 min.", "r²SCAN relaxation in a fixed cell (30 atoms, 45 k-points, cell with vacuum, 5 steps): 54 s on 16 vCPUs (AMD EPYC).", "r²SCAN single point, 3 runs: from 81 s (10 atoms, 1,100 k-points) to 4.8 min (30 atoms, 98 k-points, cell with vacuum) on 4 vCPUs, summing to 7.9 min.", "r²SCAN relaxation in a fixed cell, 3 runs (cell with vacuum): from 38 s (20 atoms, 81 k-points, 4 steps) to 2.8 min (40 atoms, 30 k-points, 5 steps) on 16 vCPUs (Intel Xeon), summing to 4.5 min.", "r²SCAN single point (30 atoms, 100 k-points, cell with vacuum): 2.6 min on 16 vCPUs (Intel Xeon).", "r²SCAN single point, 3 runs: from 49 s (10 atoms, 1,071 k-points) to 3.1 min (40 atoms, 63 k-points, cell with vacuum) on 16 vCPUs (Intel Xeon), summing to 5.2 min.", "r²SCAN single point (5 atoms, 3,332 k-points): 1.7 min on 4 vCPUs (Intel Xeon).", "Together these used 5.6 vCPU-hours.", "These runs were for 4 cuts of its faces together."]}}